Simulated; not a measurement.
{"formula": "LiZnF3", "space_group": "R3c", "property": "relaxed structure and formation energy", "method": {"name": "r²SCAN", "program": "dft", "known_error": "On oxides and halides in our tests, it missed measured formation enthalpies by 0.07 eV per atom and volumes by 1% on average. Its competing phases and elements may have used any of our builds. Put on one zero, their energies agreed within 0.13 meV per atom in nine of ten, but about one magnetic run in fifty ended in another state."}, "notes": ["A learned potential took the relaxation's first steps, and DFT finished it. No distortion of lower symmetry was looked for, except any that an order of spins or orbitals brings, so the crystal may be unstable against one.", "The hull is built from a list of measured and predicted phases of these elements, in the same method. Most of those were relaxed by a learned potential and then loosely by DFT, which in a few left the potential's cell as it was.", "The formation energy is relative to bcc Li, hcp Zn and F₂ molecules.", "The gap of a halide in r²SCAN is typically 25 to 35% too narrow, by our tests."], "structure": {"cell": {"a": 5.065, "c": 13.77}, "sites": [["Li", "6a", 0, 0, 0], ["Zn", "6a", 0, 0, 0.2069], ["F", "18b", 0.0021, 0.3092, 0.1071]], "relaxed_in": "r²SCAN", "before_relaxation": {"source": "a calculated one, made by putting other elements into a structure from the Materials Project or the Crystallography Open Database and relaxing it with the learned potential PET-OMat", "space_group": "R3c", "cell": {"a": 5.146, "c": 14.135}, "sites": [["Li", "6a", 0, 0, 0], ["Zn", "6a", 0, 0, 0.2075], ["F", "18b", 0.001, 0.3095, 0.1087]]}}, "values": {"formation_energy_eV_per_atom": -2.817, "energy_above_hull_meV_per_atom": 6, "cohesive_energy_eV_per_atom": 3.95, "band_gap_eV": 5.23, "gap_is_direct": true, "least_direct_gap_eV": 5.23, "density_g_per_cm3": 4.21, "volume_Å3_per_atom": 10.2, "magnetic_order": "none", "dimensions_of_bonding": 3, "is_polar": true, "nearest_neighbours_Å": {"Li–F": 1.93, "Zn–F": 1.99}, "neighbours": {"Li": "6 F (3 at 1.93 and 3 at 2.15 Å) [LiF₆ octahedron, uneven bonds, angles 78 to 103°]", "Zn": "6 F (3 at 1.99 and 3 at 2.08 Å) [ZnF₆ octahedron, angles 81 to 100°]", "F": "2 Li at 1.93 and 2.15 Å and 2 Zn at 1.99 and 2.08 Å"}, "shortest_distances_of_other_pairs_Å": {"Li–Zn": 2.85, "Li–Li": 3.72, "Zn–Zn": 3.72}, "lowest_mixture_of_other_formulas": [{"formula": "ZnF2", "space_group": "P4_2/mnm", "share_of_atoms": 0.6, "formation_energy_eV_per_atom": -2.591, "structure_is_from": "the Materials Project"}, {"formula": "LiF", "space_group": "Fm-3m", "share_of_atoms": 0.4, "formation_energy_eV_per_atom": -3.171, "structure_is_from": "the Materials Project"}], "energy_above_that_mixture_meV_per_atom": 6}, "notes_on_the_results": {"notes": ["Through its 6 F, Li shares a face with 1 Zn, edges with 3 Zn, and corners with 6 Li (Li–F–Li 131°) and 3 Zn. Through its 6 F, Zn shares a face with 1 Li, edges with 3 Li, and corners with 3 Li and 6 Zn (Zn–F–Zn 132°).", "Another structure of this formula, one from Alexandria in space group C2/c, lies 22 meV per atom above the crystal.", "No moments survive from a start with parallel spins.", "The band gap is direct, at Γ."]}, "run_times": {"relaxation_and_ground_state": ["The learned potential PET-MAD, first guess at the structure, which DFT may not use (10 atoms): 14 s on 4 vCPUs (AMD EPYC).", "r²SCAN single point, 2 runs (10 atoms): 9 s (108 k-points, spin-polarised) and 12 s (432 k-points) on 4 vCPUs (Intel Xeon).", "r²SCAN relaxation (10 atoms, 108 k-points, 6 steps): 12 s on 4 vCPUs (Intel Xeon).", "r²SCAN single point with band energies, 2 runs (10 atoms, 108 k-points): 7 s (bands at 8 k-points) and 13 s (bands at 65 k-points) on 4 vCPUs (Intel Xeon).", "Together these used 4.5 vCPU-minutes."]}}